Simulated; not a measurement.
{"formula": "Ba2HgTeO6", "space_group": "C2/m", "property": "spin–orbit splittings at the band edges", "method": {"name": "r²SCAN with spin–orbit coupling", "program": "dft", "known_error": "In our tests on 11 semiconductors with no atom heavier than tellurium, r²SCAN's split-off energies were typically 5% under the measured ones (in Carrier and Wei, arXiv:cond-mat/0403409), while its gaps are usually too narrow, and its spin splittings have had only one test against measurement (Sakano et al., arXiv:1205.3005)."}, "notes": ["The bands, and so the gap, were made self-consistent with spin–orbit coupling, with no atom moved.", "The crystal has an inversion, which with time reversal keeps every level twofold, so no band's spins are split.", "Coordinates of k are in the reciprocal axes of the conventional cell.", "The remaining notes are on the crystal's structure and ground state.", "The gap in r²SCAN is typically 20 to 30% too narrow, by our tests."], "values": {"r²SCAN_gap_without_the_coupling_eV": 1.35, "r²SCAN_gap_with_the_coupling_eV": 1.32, "valence_top_at": "zone-boundary point k = (0.5, 0.5, −0.5)", "conduction_bottom_at": "Γ", "valence_spin_splitting_meV": 0, "valence_spin_splitting_coefficient_α_eV_Å": 0, "conduction_spin_splitting_meV": 0, "conduction_spin_splitting_coefficient_α_eV_Å": 0}, "structure": {"cell": {"a": 10.149, "b": 6.089, "c": 6.243, "beta": 127.38}, "sites": [["Ba", "4i", 0.2494, 0, 0.7503], ["Hg", "2a", 0, 0, 0], ["Te", "2d", 0, 0.5, 0.5], ["O", "4i", 0.2618, 0, 0.1935], ["O", "8j", 0.0332, 0.2774, 0.3185]], "relaxed_in": "r²SCAN", "starting_structure": "a calculated one, made by putting other elements into a structure from the Materials Project or the Crystallography Open Database and relaxing it with the learned potential PET-OMat"}, "ground_state": {"method": "r²SCAN", "program": "dft", "energy_above_hull_meV_per_atom": 0, "magnetic_order": "none"}, "notes_on_the_results": {"notes": ["Without the coupling, neither edge is a threefold level that lies clear of the other bands, so no split-off energy is given."]}, "run_times": {"this_property": ["r²SCAN+SOC single point with band energies (10 atoms, 4×4×4 k-mesh, with a search for the band edges over many further k-points): 9 s on 16 vCPUs (Intel Xeon)."]}}